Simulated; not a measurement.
{"material": "amorphous SiO₂/largely crystalline HfO₂ with an oxide layer of Yb", "family": "dipole layers between amorphous silica and largely crystalline hafnia", "design": {"dopant": "Yb", "codopant": null, "share": 50}, "added_cations_1e14_per_cm2": {"Yb": 7.26}, "method": "Learned potentials made this structure. NEP89 quenched the two films, and PET-MAD relaxed them, and then, with every mass set to 25 u, melted the middle of the stack at 5000 K, held it at 3200 K for 4.5 ps, cooled it to 1400 K in 9 ps and then to 100 K, and relaxed it. r²SCAN in VASP at 420 eV (PAW, Γ point, dipole correction) then relaxed it for up to 12 steps, towards 0.12 eV/Å. Atoms tagged 0 stayed where the potentials put them, and those tagged 2 moved as one body. A threshold shift is the vacuum step of a blank, which is the same stack with a layer of HfO₂, less this stack's. The learned potential is poor for open 4f shells, so it melted Lu in place of Yb, and only the DFT relaxation tells the two apart. There Yb is trivalent, with its 4f electrons held in the core, so their levels are left out of the gap. Our DFT code has no PAW file of Eu, Gd or Yb with 4f in the core, so VASP calculated these cells. The undoped ones are our DFT code's.", "check_against_measurements": "This method missed its check: for six elements, differences between mean shifts were 0.32 V off, where 0.25 was allowed and predicting no change gives 0.44. That supports a large change's direction, and not its size. The other quantities are unchecked. No measured shift was compared for Yb.", "limits": "There is no silicon channel, gate metal or fixed charge, and the layer was put at the interface by hand. The potentials have no explicit long-range electrostatics. PET-MAD's energies favour large dipoles more than r²SCAN's do, so it probably exaggerates differences between layers. The slab's free faces can set its gap. The melt's height is fixed by an assumed volume for each oxide, which the added thickness mostly repeats.", "note": "This is one small glass. Its step scatters from glass to glass by 0.6 to 1.2 V, depending on the layer, so only the mean of many is a prediction. A state's shares are of its weight inside VASP's PAW spheres, and another division would give other shares.", "zero_of_the_shifts": "The blank only adds HfO₂ to HfO₂, which should shift nothing, yet its vacuum step lies 0.26 ± 0.05 V from that of the stack with no layer, for an unknown cause. So the zero of these shifts is unsure by about that much, and those from the blank were mostly more negative than the measured ones.", "threshold_shift_of_all_cells_V": {"mean": -0.272, "standard_error": 0.088, "cells": 127, "mean_from_the_stack_with_no_layer": -0.004}, "r2SCAN": {"vacuum_step_hafnia_less_silica_eV": -2.047, "slab_gap_eV": 3.79, "highest_filled_state_shares": {"O": 0.84, "Si": 0.0, "Hf": 0.02, "Yb": 0.15}, "lowest_empty_state_shares": {"O": 0.14, "Si": 0.0, "Hf": 0.85, "Yb": 0.0}, "threshold_shift_V": 0.429, "largest_force_left_eV_per_angstrom": 0.057, "dopants": {"Yb": {"effective_coordination_number": 4.72, "oxygen_bond_angstrom": 2.185, "share_of_its_oxygens_on_Si": 0.52, "share_of_its_oxygens_on_Hf": 0.44}}, "Si_O_Si_bridges": 41, "oxygens_on_one_Si": 14, "O_O_bonds": 0}, "structure_from_the_learned_potentials": {"cell_angstrom": [10.5, 10.5, 29.0], "elements": "O O O O Si O Si O O O O O Si O O Si Si Si O Si Si O O O Si O Si O O Si O O O Si O O O O O Si Si O O Si O O O O O Si Si O O O O O O Si Si O Si O O O Si Si O O Si O O Si O O Hf Hf O O O O O O O O O Hf Hf O Hf O Hf Hf Hf Hf O O Hf O Hf O O O O O O O O Hf Hf O Hf Hf Hf O O O Hf O O O O O O Hf O Hf O O O O O O Hf Hf O O O Hf O O O O Hf Hf Yb O O O O Yb Yb O O Yb O O Yb Yb O O Yb Yb O O", "tags": "10110000110111101011100100001110110111110001000101110100000011100101001011211212112221121211122221221211121222221122222121121111121221211112221211111111111111111111", "positions_angstrom": [[4.142, 8.187, 10.377], [8.443, 6.073, 7.783], [5.148, 10.312, 11.86], [5.873, 7.865, 12.387], [9.724, 2.888, 8.264], [2.887, 0.908, 7.969], [4.263, 3.494, 6.937], [10.034, 6.24, 5.773], [0.738, 8.839, 10.162], [3.318, 9.766, 15.706], [4.219, 4.968, 6.27], [9.924, 6.603, 10.136], [3.404, 1.858, 9.206], [4.455, 5.602, 10.58], [0.453, 7.387, 12.409], [7.697, 0.242, 5.794], [2.18, 3.064, 11.73], [8.454, 5.959, 6.15], [7.016, 1.536, 10.876], [0.731, 7.298, 10.802], [4.749, 4.774, 11.956], [3.634, 6.554, 8.132], [2.22, 6.694, 5.967], [9.408, 9.338, 17.139], [1.938, 1.7, 6.882], [7.77, 4.581, 5.56], [6.352, 8.117, 6.054], [4.83, 7.526, 5.909], [7.867, 5.096, 10.211], [5.896, 0.454, 10.559], [8.746, 3.083, 11.778], [3.028, 2.708, 6.181], [8.909, 8.849, 8.954], [9.048, 5.595, 9.227], [8.655, 2.882, 7.077], [9.27, 1.894, 9.495], [6.234, 4.137, 11.921], [3.71, 3.516, 12.04], [2.275, 2.24, 10.318], [8.648, 1.615, 11.004], [7.491, 9.409, 8.437], [9.236, 10.458, 5.35], [0.541, 7.594, 7.868], [4.478, 8.865, 16.531], [6.641, 9.567, 5.322], [3.904, 3.24, 8.529], [10.012, 4.357, 8.899], [6.598, 9.776, 9.717], [6.643, 8.289, 7.636], [3.614, 6.751, 9.788], [7.804, 4.423, 11.702], [3.352, 8.886, 12.882], [7.672, 0.173, 7.428], [10.39, 3.161, 14.36], [0.144, 10.117, 7.635], [0.609, 8.67, 5.467], [5.844, 3.1, 6.766], [0.024, 8.908, 8.716], [0.727, 7.261, 6.268], [7.322, 1.73, 5.242], [0.749, 1.82, 14.123], [10.208, 5.578, 15.686], [2.082, 6.578, 10.32], [1.306, 0.767, 5.71], [0.179, 10.134, 6.005], [4.633, 8.721, 11.874], [0.671, 2.4, 7.683], [8.477, 7.966, 14.476], [3.73, 6.478, 6.534], [7.495, 7.1, 5.508], [4.692, 1.13, 9.766], [7.357, 3.101, 6.148], [2.307, 8.511, 19.877], [10.368, 0.467, 14.238], [7.432, 7.136, 23.33], [0.526, 3.514, 19.634], [0.597, 7.186, 17.6], [8.58, 1.886, 23.758], [9.957, 1.928, 20.08], [8.906, 3.638, 21.945], [5.013, 7.922, 15.301], [3.352, 4.359, 17.272], [3.33, 5.383, 23.755], [0.932, 3.634, 21.752], [0.893, 8.886, 23.71], [9.198, 0.086, 18.735], [9.51, 7.57, 16.223], [8.581, 8.884, 23.758], [3.858, 3.74, 19.132], [6.18, 3.638, 21.745], [6.932, 5.367, 17.532], [2.154, 0.107, 19.855], [3.807, 7.194, 19.246], [7.432, 3.636, 23.331], [3.336, 8.89, 23.754], [6.139, 8.888, 23.699], [4.772, 8.888, 22.225], [1.14, 4.229, 12.009], [10.023, 8.887, 22.236], [3.335, 1.887, 23.754], [0.862, 0.06, 18.465], [3.651, 3.636, 21.937], [0.636, 3.888, 17.659], [4.45, 5.369, 20.154], [7.556, 9.291, 19.321], [3.656, 7.137, 21.945], [8.191, 3.819, 17.926], [4.771, 1.888, 22.224], [7.435, 0.135, 23.331], [0.891, 1.888, 23.713], [10.023, 1.888, 22.237], [2.185, 3.635, 23.335], [5.809, 0.023, 19.228], [1.843, 1.838, 12.855], [8.904, 7.14, 21.94], [6.135, 5.387, 23.702], [2.185, 7.136, 23.336], [6.182, 7.135, 21.743], [0.934, 7.139, 21.751], [7.338, 5.362, 19.809], [3.655, 0.139, 21.938], [9.626, 1.342, 17.118], [5.124, 8.651, 20.116], [2.19, 0.136, 23.336], [2.206, 5.844, 19.057], [7.004, 7.389, 19.744], [0.67, 8.506, 15.069], [8.212, 6.9, 17.663], [2.272, 2.515, 19.633], [0.887, 5.391, 23.703], [6.325, 5.268, 15.66], [8.577, 5.389, 23.754], [4.769, 5.386, 22.227], [1.601, 5.516, 16.948], [6.139, 1.889, 23.698], [10.028, 8.862, 20.1], [10.276, 5.404, 20.128], [6.992, 3.266, 19.672], [1.817, 1.54, 15.333], [8.908, 0.136, 21.945], [0.934, 0.136, 21.756], [6.183, 0.136, 21.745], [0.634, 7.254, 19.616], [10.019, 5.39, 22.23], [0.723, 10.379, 16.317], [3.814, 0.241, 18.987], [7.455, 1.327, 19.099], [5.694, 3.792, 18.255], [2.432, 5.759, 15.138], [3.575, 0.852, 14.178], [6.536, 6.871, 14.053], [9.21, 0.316, 11.765], [4.662, 5.578, 13.368], [9.561, 3.27, 16.441], [5.684, 6.838, 18.375], [5.55, 9.728, 17.364], [2.737, 7.84, 14.569], [9.77, 9.221, 13.199], [3.471, 7.832, 17.368], [8.352, 5.402, 12.89], [10.425, 5.202, 13.457], [4.348, 4.41, 15.257], [4.548, 2.452, 14.78], [5.135, 2.164, 20.063]]}, "structure_after_r2SCAN": {"cell_angstrom": [10.5, 10.5, 29.0], "elements": "O O O O Si O Si O O O O O Si O O Si Si Si O Si Si O O O Si O Si O O Si O O O Si O O O O O Si Si O O Si O O O O O Si Si O O O O O O Si Si O Si O O O Si Si O O Si O O Si O O Hf Hf O O O O O O O O O Hf Hf O Hf O Hf Hf Hf Hf O O Hf O Hf O O O O O O O O Hf Hf O Hf Hf Hf O O O Hf O O O O O O Hf O Hf O O O O O O Hf Hf O O O Hf O O O O Hf Hf Yb O O O O Yb Yb O O Yb O O Yb Yb O O Yb Yb O O", "tags": "10110000110111101011100100001110110111110001000101110100000011100101001011211212112221121211122221221211121222221122222121121111121221211112221211111111111111111111", "positions_angstrom": [[4.2, 8.218, 10.245], [8.443, 6.073, 7.783], [5.148, 10.319, 11.856], [6.001, 7.878, 12.181], [9.724, 2.888, 8.264], [2.887, 0.908, 7.969], [4.263, 3.494, 6.937], [10.034, 6.24, 5.773], [0.744, 8.812, 10.167], [3.49, 9.759, 15.447], [4.219, 4.968, 6.27], [9.94, 6.579, 10.117], [3.419, 1.851, 9.18], [4.551, 5.62, 10.476], [0.522, 7.278, 12.352], [7.697, 0.242, 5.794], [2.199, 3.075, 11.592], [8.454, 5.959, 6.15], [7.049, 1.523, 10.913], [0.777, 7.245, 10.747], [4.801, 4.761, 11.825], [3.634, 6.554, 8.132], [2.22, 6.694, 5.967], [9.631, 9.271, 16.888], [1.938, 1.7, 6.882], [7.77, 4.581, 5.56], [6.352, 8.117, 6.054], [4.83, 7.526, 5.909], [7.846, 5.078, 10.156], [5.914, 0.477, 10.559], [8.79, 3.08, 11.741], [3.028, 2.708, 6.181], [8.91, 8.849, 8.959], [9.045, 5.589, 9.209], [8.655, 2.882, 7.077], [9.262, 1.88, 9.465], [6.243, 4.032, 11.816], [3.72, 3.546, 11.902], [2.234, 2.229, 10.211], [8.684, 1.606, 10.977], [7.491, 9.409, 8.437], [9.236, 10.458, 5.35], [0.541, 7.594, 7.868], [4.679, 8.866, 16.228], [6.641, 9.567, 5.322], [3.904, 3.24, 8.529], [10.012, 4.357, 8.899], [6.596, 9.797, 9.711], [6.643, 8.289, 7.636], [3.664, 6.762, 9.741], [7.8, 4.378, 11.627], [3.399, 8.758, 12.708], [7.672, 0.173, 7.428], [10.537, 3.102, 14.148], [0.144, 10.117, 7.635], [0.609, 8.67, 5.467], [5.844, 3.1, 6.766], [0.024, 8.908, 8.716], [0.727, 7.261, 6.268], [7.322, 1.73, 5.242], [0.915, 1.771, 13.958], [10.309, 5.511, 15.455], [2.145, 6.562, 10.29], [1.306, 0.767, 5.71], [0.179, 10.134, 6.005], [4.706, 8.691, 11.747], [0.671, 2.4, 7.683], [8.628, 7.924, 14.27], [3.73, 6.478, 6.534], [7.495, 7.1, 5.508], [4.703, 1.162, 9.79], [7.357, 3.101, 6.148], [2.525, 8.438, 19.551], [10.559, 0.405, 14.072], [7.649, 7.054, 22.962], [0.726, 3.41, 19.296], [0.79, 7.105, 17.283], [8.796, 1.804, 23.389], [10.144, 1.852, 19.754], [9.123, 3.555, 21.576], [5.198, 7.92, 15.007], [3.485, 4.225, 16.975], [3.546, 5.3, 23.387], [1.149, 3.551, 21.384], [1.11, 8.803, 23.342], [9.398, 0.014, 18.451], [9.682, 7.521, 15.983], [8.798, 8.802, 23.39], [4.054, 3.643, 18.805], [6.397, 3.556, 21.377], [7.128, 5.305, 17.24], [2.405, 0.026, 19.531], [4.021, 7.126, 18.908], [7.649, 3.554, 22.963], [3.552, 8.807, 23.386], [6.356, 8.805, 23.331], [4.988, 8.806, 21.856], [1.146, 4.225, 11.843], [10.24, 8.804, 21.867], [3.551, 1.804, 23.386], [1.064, -0.01, 18.205], [3.868, 3.554, 21.569], [0.781, 3.768, 17.345], [4.626, 5.28, 19.811], [7.76, 9.234, 19.013], [3.872, 7.054, 21.576], [8.356, 3.748, 17.639], [4.988, 1.806, 21.856], [7.652, 0.053, 22.963], [1.107, 1.805, 23.344], [10.24, 1.805, 21.868], [2.402, 3.552, 22.966], [6.022, -0.041, 18.89], [1.96, 1.813, 12.678], [9.121, 7.057, 21.571], [6.351, 5.305, 23.334], [2.402, 7.054, 22.967], [6.398, 7.052, 21.375], [1.15, 7.057, 21.383], [7.512, 5.284, 19.488], [3.871, 0.057, 21.57], [9.823, 1.257, 16.866], [5.334, 8.581, 19.766], [2.406, 0.054, 22.968], [2.42, 5.8, 18.696], [7.23, 7.325, 19.377], [0.824, 8.442, 14.856], [8.39, 6.857, 17.442], [2.469, 2.422, 19.31], [1.104, 5.308, 23.335], [6.493, 5.217, 15.394], [8.794, 5.307, 23.386], [4.985, 5.304, 21.858], [1.73, 5.39, 16.668], [6.356, 1.807, 23.33], [10.228, 8.755, 19.767], [10.516, 5.317, 19.778], [7.177, 3.195, 19.326], [2.014, 1.519, 15.136], [9.124, 0.054, 21.577], [1.15, 0.053, 21.387], [6.399, 0.053, 21.377], [0.863, 7.18, 19.276], [10.236, 5.307, 21.862], [0.97, 10.303, 16.079], [4.038, 0.163, 18.626], [7.654, 1.266, 18.782], [5.873, 3.746, 17.926], [2.571, 5.658, 14.902], [3.763, 0.82, 13.905], [6.693, 6.846, 13.822], [9.277, 0.306, 11.696], [4.765, 5.599, 13.212], [9.669, 3.145, 16.155], [5.874, 6.755, 18.053], [5.804, 9.685, 17.034], [2.87, 7.734, 14.402], [9.921, 9.182, 13.031], [3.678, 7.817, 17.059], [8.33, 5.392, 12.792], [10.439, 5.176, 13.274], [4.522, 4.326, 15.022], [4.782, 2.384, 14.5], [5.326, 2.085, 19.722]]}, "run_times": ["melt and quench of 2 cells with the learned potential PET-MAD, 64 runs (164 atoms): 2,050 to 5,884 s each on 4 vCPUs (AMD EPYC, Intel Xeon).", "r²SCAN relaxation in VASP, 128 runs (164 atoms): 921 to 14,231 s each on 16 vCPUs (AMD EPYC, Intel Xeon).", "HSE06 single point in VASP, 4 runs (164 atoms): 1,206 to 1,840 s each on 16 vCPUs (AMD EPYC)."]}